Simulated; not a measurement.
{"formula": "Mg2In9Sn", "space_group": "P4/mmm", "property": "plasma frequency and Fermi velocity", "method": {"name": "r²SCAN", "program": "The DFT code and BoltzTraP2 26.3.1", "known_error": "In our tests on 28 metals, its plasma frequencies missed the measured ones by 13% in the median and were mostly too high, most of all in the magnets Fe and FeSn, at 1.7 and 2.6 times the measured."}, "notes": ["BoltzTraP2 interpolated the bands from 8004 irreducible k-points. The sums over the Fermi surface are at 300 K, without spin–orbit coupling. The plasma frequency is Drude's, unscreened. All electrons are taken to have one mean free path λ, which isn't calculated. Correlations that make electrons heavier are left out."], "structure": {"cell": {"a": 4.574, "c": 14.393}, "sites": [["Mg", "2g", 0, 0, 0.3388], ["In", "1c", 0.5, 0.5, 0], ["In", "2e", 0, 0.5, 0.5], ["In", "2h", 0.5, 0.5, 0.3384], ["In", "4i", 0, 0.5, 0.1751], ["Sn", "1a", 0, 0, 0]], "relaxed_in": "r²SCAN", "starting_structure": "a calculated one from the Alexandria database"}, "values": {"plasma_frequency_eV": 7.22, "rms_fermi_velocity_1e5_m_per_s": 11.6, "resistivity_times_mean_free_path_1e-16_ohm_m2": 11.5, "lowest_plasma_frequency_eV": 6.8, "highest_plasma_frequency_eV": 7.41, "resistivity_times_mean_free_path_along_best_axis_1e-16_ohm_m2": 11.0, "resistivity_times_mean_free_path_along_worst_axis_1e-16_ohm_m2": 12.5}, "ground_state": {"method": "r²SCAN", "program": "dft", "energy_above_hull_meV_per_atom": 59, "magnetic_order": "none"}, "notes_on_the_results": {"notes": ["The plasma frequency is 7.41 eV in the ab plane and 6.80 along c, with a root mean square of 7.22. On their own k-mesh, these sums have 0.37 states per eV and atom at the Fermi level.", "The resistivity times λ is 11.0 × 10⁻¹⁶ Ω m² in the ab plane and 12.5 along c, with a harmonic mean of 11.5."]}, "run_times": {"this_property": ["r²SCAN single point with band energies (12 atoms, 144 k-points, bands at 40 k-points): 22 s on 4 vCPUs (AMD EPYC).", "r²SCAN single point with band energies, 17 runs (12 atoms, 144 k-points): from 11 s (bands at 84 k-points) to 70 s (bands at 1,601 k-points) on 16 vCPUs (AMD EPYC), summing to 12 min.", "BoltzTraP2, band interpolation and Boltzmann transport, 6 runs (12 atoms): from 23 s (12 bands, 40 irreducible k-points) to 2.5 min (12 bands, 3,045 irreducible k-points) on 4 vCPUs (AMD EPYC), summing to 5.0 min.", "BoltzTraP2, band interpolation and Boltzmann transport (12 atoms, 12 bands, 8,004 irreducible k-points): 5.7 min on 32 vCPUs (AMD EPYC).", "Together these used 6.5 vCPU-hours."]}}